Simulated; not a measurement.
{"formula": "Fe6Ni5Rh", "space_group": "Cmmm", "property": "orbital make-up of the electronic states", "method": {"name": "r²SCAN, with Löwdin's projections of the states", "program": "our DFT code", "known_error": "In our tests on 61 crystals, our DFT code and VASP agreed within 0.05 eV on a centre and 1 point on a share nine times in ten, but another choice of orbitals often changes a share by 10 to 60% of itself, and typically moves a centre by 0.1 eV, or by 0.3 for an early metal's d and 0.7 for a metal's p."}, "notes": ["Our DFT code projects the states on free atoms' orbitals, made orthogonal by Löwdin's method, and our own script averages over energy, so counts and shares are approximate.", "A shell's centre is the mean energy of the middle 80% of its filled states, over all its element's atoms, and its marks are the means around their 10% and 90% points. Its count includes its share of the bonds, so a formally empty shell has one too.", "Energies are from the Fermi level, and states are counted down to −12 eV. A shell may have gaps between its marks, so its centre is a mean and needn't be a level. Weight in a distant band can pull a mark far out, and the centre too.", "Densities of states are of both spins, and are converged to about 5%, except beside narrow peaks and in dips. Those at the Fermi level are averaged over about 0.1 eV, so beside a steep edge they take in its tail.", "The rest of the states lies in shells that aren't named, such as most elements' outer s, or in no orbital, as between the atoms. Most metals' empty p shells aren't projected on, so their neighbours' counts and shares take in part of that weight.", "The remaining notes are on the crystal's structure and ground state.", "r²SCAN puts the magnetic metals Cr, Fe and Co too low in energy beside many of their compounds, so one that has been made can seem unstable, most of all where that element is among its competing phases.", "r²SCAN can give a metal moments that are too large, or that the real one lacks, and can choose the wrong order."], "structure": {"cell": {"a": 3.611, "b": 10.838, "c": 7.071}, "sites": [["Fe", "4k", 0, 0, 0.243], ["Fe", "8n", 0, 0.3309, 0.2465], ["Ni", "2b", 0.5, 0, 0], ["Ni", "4i", 0, 0.1667, 0], ["Ni", "4j", 0, 0.1708, 0.5], ["Rh", "2c", 0.5, 0, 0.5]], "relaxed_in": "r²SCAN", "starting_structure": "a calculated one from the Alexandria database"}, "values": {"filled_shells": {"Fe 3d": {"electrons_per_atom": 6.7, "centre_eV": -3.03, "lower_mark_eV": -5.0, "upper_mark_eV": -0.8}, "Ni 3d": {"electrons_per_atom": 8.8, "centre_eV": -2.29, "lower_mark_eV": -4.2, "upper_mark_eV": -0.9}, "Rh 4d": {"electrons_per_atom": 8.5, "centre_eV": -2.93, "lower_mark_eV": -5.2, "upper_mark_eV": -0.8}}, "states_at_the_fermi_level_per_eV_per_atom": 0.7, "mean_states_per_eV_per_atom_in_ranges_from_the_fermi_level": {"−1.5 to 0 eV": 1.34, "−0.3 to 0 eV": 0.8, "0 to 0.3 eV": 0.59, "0 to 1.5 eV": 0.72}, "shares_at_the_fermi_level_percent": {"Fe 3d": 53, "Ni 3d": 26, "Rh 4d": 5, "the rest": 16}, "states_at_the_fermi_level_per_eV_per_atom_of_its_element": {"Fe 3d": 0.74, "Ni 3d": 0.44, "Rh 4d": 0.46}}, "ground_state": {"method": "r²SCAN", "program": "our DFT code", "energy_above_hull_meV_per_atom": 35, "magnetic_order": "ferromagnetic"}, "notes_on_the_results": {"notes": ["Within 1.5 eV of the Fermi level the density of states, per eV and atom and averaged over about 0.1 eV, is highest (2.61) at the lower end of that range. Within 1.5 eV of the Fermi level it is lowest (0.44) at +0.55 eV."]}, "run_times": {"this_property": ["Our DFT code, r²SCAN single point with density of states (12 atoms, 500 k-points, 3,610-point k-mesh for the density of states, spin-polarised): 2.1 min on 16 vCPUs (AMD EPYC)."]}}